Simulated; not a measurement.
{"material": "amorphous Ti₀.₆Si₀.₄O₂ on 4H-SiC", "family": "amorphous insulators on GaN and silicon carbide", "design": {"channel": "4H-SiC", "host": "Ti", "guest": "Si", "share": 0.4, "nitrogen": 0}, "what": "one cell of amorphous Ti₀.₆Si₀.₄O₂", "formula": "Ti21O70Si14", "method": "Quenched from the melt with the learned potential PET-MAD, which also gave the vibrations, and relaxed with its cell in r²SCAN (our DFT code). The gap with vibrations is from one snapshot, so its difference from the gap at rest is noisy. A gap is at Γ. It passes over one filled level for every 20 anions, and up to as many empty ones that are spread over fewer than ten atoms. The optical permittivity is from r²SCAN in VASP.", "check_against_measurements": {"summary": "Barriers for holes were compared with 18 photoemission values from three groups, mostly of simple oxides on GaN. A change of insulator within one group's values was 0.63 eV off, against 1.03 eV for predicting no change, but among the metal oxides alone it was hardly better than predicting no change. Barriers for electrons failed the same check (1.6 eV off, no better than no change), and oxynitrides, the interface's own dipole and the other properties are unchecked.", "properties": {"barrier for holes": {"bar": "missed, with an error in a change of 0.63 eV, where 0.5 was allowed and predicting no change gives 1.03", "least_change_taken_as_resolved": "0.65 eV"}}, "failed": {"barrier for electrons": "an error in a change of 1.63 eV, against a bar of 0.50 and 1.60 for predicting no change"}}, "caveats": ["The hybrid's gaps of these glasses can miss those of real films by about 2 eV either way. Silica's is 9.9 eV against a measured 8.9 (Afanas'ev and Stesmans, 2000), and MgO's barriers on GaN are 2.3 eV for holes and 0.1 for electrons, against a measured 1.2 and 2.8 (Supardan and colleagues, 2019)."], "caution": "Some of these results are doubtful; see the notes after them.", "quench_ps": 14.1, "partly_crystallised": false, "density_g_cm3": 2.758, "optical_permittivity_zz": 3.28, "gap_ev": {"r2scan": 3.515, "hse06": 4.74, "dielectric_dependent_pbe0": 6.063, "dielectric_dependent_pbe0_with_vibrations": 5.854}, "cations": {"Si": {"anions_around": 4.0, "median_bond_angstrom": 1.619}, "Ti": {"anions_around": 5.238, "median_bond_angstrom": 1.877}}, "largest_force_left_ev_angstrom": 0.049, "structure_from_learned_potential": {"lattice_angstrom": [[11.477, 0.0, 0.0], [0.0, 11.477, 0.0], [0.0, 0.0, 11.477]], "sites_fractional": [["O", 0.5189, 0.1211, 0.7808], ["Si", 0.1261, 0.178, 0.8295], ["Ti", 0.0734, 0.6518, 0.7422], ["O", 0.7675, 0.7134, 0.2879], ["Si", 0.5562, 0.1951, 0.6669], ["O", 0.6134, 0.0326, 0.1405], ["O", 0.4685, 0.883, 0.8702], ["Si", 0.8697, 0.1717, 0.3284], ["O", 0.8112, 0.4037, 0.8222], ["O", 0.411, 0.0657, 0.2207], ["Ti", 0.1691, 0.3508, 0.0658], ["O", 0.5785, 0.4916, 0.9316], ["O", 0.4692, 0.8098, 0.5129], ["Ti", 0.4114, 0.0264, 0.8422], ["O", 0.4383, 0.5037, 0.1524], ["O", 0.8313, 0.3443, 0.5983], ["O", 0.9025, 0.2391, 0.9758], ["O", 0.2181, 0.4775, 0.9662], ["O", 0.0399, 0.7373, 0.61], ["Ti", 0.2554, 0.6267, 0.9585], ["O", 0.0042, 0.1551, 0.3629], ["O", 0.3729, 0.9773, 0.6739], ["Ti", 0.1702, 0.6568, 0.2104], ["O", 0.8044, 0.0403, 0.949], ["O", 0.5302, 0.6403, 0.3459], ["O", 0.4162, 0.3454, 0.3522], ["O", 0.018, 0.0889, 0.8535], ["Ti", 0.6739, 0.5851, 0.3172], ["O", 0.5413, 0.2855, 0.0883], ["O", 0.6242, 0.4274, 0.2721], ["O", 0.1828, 0.8071, 0.2545], ["Ti", 0.4566, 0.6858, 0.1903], ["Ti", 0.8576, 0.3864, 0.9731], ["Ti", 0.8734, 0.4093, 0.4613], ["O", 0.0998, 0.6697, 0.0497], ["O", 0.7798, 0.8661, 0.1219], ["O", 0.3133, 0.3024, 0.1306], ["O", 0.1525, 0.9234, 0.6433], ["Ti", 0.6867, 0.7515, 0.0618], ["O", 0.6425, 0.295, 0.7088], ["Ti", 0.9001, 0.747, 0.2139], ["O", 0.8398, 0.1221, 0.2], ["O", 0.9633, 0.6419, 0.8591], ["O", 0.5469, 0.8134, 0.1239], ["O", 0.0956, 0.2641, 0.7229], ["O", 0.3127, 0.6886, 0.105], ["Ti", 0.763, 0.0244, 0.1032], ["Si", 0.5582, 0.3538, 0.3732], ["O", 0.1145, 0.5079, 0.6948], ["O", 0.8651, 0.6712, 0.065], ["Ti", 0.3293, 0.1969, 0.475], ["Si", 0.887, 0.1321, 0.8835], ["O", 0.182, 0.4741, 0.1916], ["O", 0.8402, 0.3085, 0.3445], ["Ti", 0.4243, 0.1828, 0.1087], ["Ti", 0.5908, 0.4399, 0.0829], ["O", 0.5681, 0.4198, 0.4972], ["Si", 0.503, 0.5607, 0.8328], ["O", 0.2349, 0.0844, 0.7931], ["O", 0.0895, 0.2516, 0.1697], ["Ti", 0.5023, 0.9445, 0.5638], ["Ti", 0.1272, 0.378, 0.6112], ["O", 0.5597, 0.673, 0.7647], ["O", 0.3912, 0.5789, 0.5357], ["O", 0.7469, 0.4123, 0.0766], ["Ti", 0.5079, 0.9464, 0.2431], ["Si", 0.1243, 0.8273, 0.5423], ["O", 0.7825, 0.5325, 0.425], ["O", 0.447, 0.2526, 0.6], ["Si", 0.2405, 0.0285, 0.6584], ["O", 0.6245, 0.6128, 0.138], ["O", 0.1917, 0.7013, 0.826], ["Ti", 0.3295, 0.4433, 0.2454], ["Si", 0.6515, 0.1023, 0.4337], ["O", 0.3899, 0.1013, 0.9796], ["Si", 0.9789, 0.6164, 0.9966], ["Si", 0.7817, 0.3078, 0.7231], ["Si", 0.0961, 0.9113, 0.2938], ["O", 0.7902, 0.0984, 0.4211], ["O", 0.6703, 0.7927, 0.9116], ["O", 0.4172, 0.8157, 0.2887], ["O", 0.6014, 0.2188, 0.3744], ["Si", 0.1189, 0.1689, 0.2801], ["O", 0.3067, 0.603, 0.311], ["O", 0.016, 0.6516, 0.2627], ["Ti", 0.4301, 0.4349, 0.5861], ["O", 0.4012, 0.6226, 0.9048], ["O", 0.2169, 0.1333, 0.5707], ["O", 0.4603, 0.4674, 0.7358], ["O", 0.0734, 0.9004, 0.4335], ["Si", 0.5747, 0.8088, 0.8046], ["O", 0.227, 0.2212, 0.3531], ["O", 0.5959, 0.888, 0.6891], ["O", 0.2762, 0.3706, 0.5556], ["O", 0.1642, 0.2488, 0.9425], ["O", 0.0304, 0.4093, 0.4892], ["O", 0.2402, 0.7602, 0.4972], ["O", 0.4064, 0.0646, 0.4707], ["Ti", 0.3737, 0.6993, 0.4392], ["O", 0.8285, 0.1807, 0.7647], ["O", 0.6173, 0.1004, 0.5744], ["O", 0.5931, 0.9802, 0.3881], ["O", 0.9704, 0.8884, 0.2342], ["O", 0.984, 0.4744, 0.0168], ["O", 0.1496, 0.0332, 0.2485]]}, "structure_after_r2scan": {"lattice_angstrom": [[11.749, 0.291, -0.203], [0.291, 11.241, 0.229], [-0.203, 0.229, 11.497]], "sites_fractional": [["O", 0.5182, 0.1059, 0.7784], ["Si", 0.1293, 0.1645, 0.8447], ["Ti", 0.0769, 0.651, 0.7265], ["O", 0.7661, 0.6908, 0.2393], ["Si", 0.5617, 0.1825, 0.6681], ["O", 0.5865, 0.0535, 0.133], ["O", 0.4647, 0.8707, 0.8788], ["Si", 0.8617, 0.1703, 0.339], ["O", 0.7916, 0.4061, 0.8345], ["O", 0.4026, 0.0685, 0.2296], ["Ti", 0.1849, 0.344, 0.0643], ["O", 0.5768, 0.4726, 0.9317], ["O", 0.4741, 0.8054, 0.5149], ["Ti", 0.4104, 0.0197, 0.8447], ["O", 0.439, 0.5017, 0.1479], ["O", 0.8258, 0.3591, 0.6151], ["O", 0.9136, 0.2495, 0.9872], ["O", 0.2127, 0.4728, 0.9569], ["O", 0.0495, 0.7376, 0.5885], ["Ti", 0.2542, 0.6223, 0.9455], ["O", 0.9984, 0.1577, 0.3522], ["O", 0.3683, 0.9655, 0.6788], ["Ti", 0.1759, 0.6616, 0.1926], ["O", 0.8076, 0.0544, 0.968], ["O", 0.5373, 0.6445, 0.3415], ["O", 0.4181, 0.3439, 0.363], ["O", 0.0248, 0.0821, 0.8812], ["Ti", 0.6738, 0.5787, 0.3118], ["O", 0.5474, 0.2851, 0.0933], ["O", 0.6201, 0.4236, 0.2791], ["O", 0.1808, 0.8128, 0.2386], ["Ti", 0.4477, 0.6831, 0.1849], ["Ti", 0.8541, 0.399, 0.982], ["Ti", 0.8708, 0.4103, 0.4758], ["O", 0.1074, 0.6758, 0.0305], ["O", 0.7574, 0.8859, 0.1425], ["O", 0.3251, 0.2989, 0.1352], ["O", 0.1498, 0.9293, 0.6288], ["Ti", 0.6742, 0.7594, 0.0856], ["O", 0.6471, 0.2773, 0.7126], ["Ti", 0.9047, 0.7538, 0.1976], ["O", 0.8133, 0.1352, 0.2116], ["O", 0.9692, 0.6616, 0.8381], ["O", 0.5367, 0.8244, 0.1321], ["O", 0.0962, 0.2546, 0.7351], ["O", 0.3132, 0.6941, 0.0891], ["Ti", 0.7418, 0.0426, 0.1101], ["Si", 0.5592, 0.3487, 0.3816], ["O", 0.1148, 0.4983, 0.6922], ["O", 0.8842, 0.7141, 0.0437], ["Ti", 0.3277, 0.2005, 0.4771], ["Si", 0.8971, 0.1373, 0.9042], ["O", 0.1941, 0.4811, 0.1829], ["O", 0.8286, 0.307, 0.3688], ["Ti", 0.4468, 0.1674, 0.1072], ["Ti", 0.5932, 0.4363, 0.0865], ["O", 0.5715, 0.414, 0.5028], ["Si", 0.5021, 0.5493, 0.8318], ["O", 0.2318, 0.0655, 0.8006], ["O", 0.0901, 0.271, 0.1691], ["Ti", 0.4971, 0.9393, 0.5747], ["Ti", 0.1325, 0.3642, 0.6164], ["O", 0.5628, 0.6643, 0.7775], ["O", 0.3905, 0.5753, 0.5201], ["O", 0.7503, 0.4215, 0.0899], ["Ti", 0.5011, 0.9453, 0.2526], ["Si", 0.1283, 0.8339, 0.5279], ["O", 0.7826, 0.5425, 0.4267], ["O", 0.4537, 0.2467, 0.5969], ["Si", 0.2388, 0.0248, 0.6619], ["O", 0.603, 0.6147, 0.1294], ["O", 0.1948, 0.6985, 0.8073], ["Ti", 0.3376, 0.4402, 0.2398], ["Si", 0.658, 0.0887, 0.44], ["O", 0.3966, 0.1004, 0.977], ["Si", 0.983, 0.6381, 0.9776], ["Si", 0.7783, 0.3089, 0.7354], ["Si", 0.0919, 0.9174, 0.2764], ["O", 0.7951, 0.0854, 0.432], ["O", 0.6674, 0.7876, 0.9286], ["O", 0.4089, 0.8209, 0.2888], ["O", 0.6045, 0.2108, 0.3788], ["Si", 0.1129, 0.1764, 0.2776], ["O", 0.3188, 0.6119, 0.2958], ["O", 0.0236, 0.6564, 0.2435], ["Ti", 0.431, 0.4302, 0.5816], ["O", 0.3963, 0.6066, 0.8968], ["O", 0.2242, 0.1441, 0.5816], ["O", 0.4636, 0.4626, 0.7301], ["O", 0.0708, 0.9058, 0.4155], ["Si", 0.5747, 0.7997, 0.8183], ["O", 0.2188, 0.2188, 0.3578], ["O", 0.5923, 0.8809, 0.7018], ["O", 0.2772, 0.3687, 0.5568], ["O", 0.1794, 0.2322, 0.9526], ["O", 0.0259, 0.3943, 0.4985], ["O", 0.2471, 0.7725, 0.4873], ["O", 0.4065, 0.0607, 0.4775], ["Ti", 0.3776, 0.7097, 0.4305], ["O", 0.8442, 0.1842, 0.7779], ["O", 0.6206, 0.0846, 0.5783], ["O", 0.5994, 0.9732, 0.3867], ["O", 0.968, 0.8984, 0.2152], ["O", 0.9713, 0.4964, 0.0062], ["O", 0.1426, 0.0422, 0.2356]]}, "notes_on_the_results": {"known_limit": "Against 12 measured cases on GaN and SiC, ten of this method's conduction edges were within about 0.8 eV, as often high as low. MgO's was about 3 eV too low, and that of an oxide of Al and Ti 1.5 eV too high. So a change in the barrier for electrons between insulators was no better than predicting none. "}, "run_times": ["r²SCAN and HSE06 on the channel's crystal in our DFT code (8 atoms): 8 s on 16 vCPUs (Intel Xeon).", "melt, quench and vibrations of the glass with PET-MAD, 6 runs (105 atoms): 3,016 to 3,149 s each on 4 vCPUs (AMD EPYC).", "r²SCAN relaxation of the glass in our DFT code, 6 runs (105 atoms): 225 to 812 s each on 16 vCPUs (AMD EPYC, Intel Xeon).", "levels of the glass in our DFT code, once with HSE06 and twice with dielectric-dependent PBE0, 6 runs (105 atoms): 251 to 456 s each on 16 vCPUs (AMD EPYC, Intel Xeon).", "melt and quench of the insulator on the channel with PET-MAD, 10 runs (285 atoms): 754 to 2,300 s each on 16 vCPUs (AMD EPYC, Intel Xeon).", "r²SCAN relaxation of the stack in our DFT code, 10 runs (381 atoms): 159 to 376 s each on 16 vCPUs (AMD EPYC, Intel Xeon)."]}